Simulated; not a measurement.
{"formula": "NiPtGa4", "space_group": "P4/mmm", "property": "Bader charges", "method": {"name": "r²SCAN, with Bader's analysis of the density", "program": "our DFT code", "known_error": "In our tests on over 100 crystals, our DFT code's and VASP's mean charges of an element differed by 0.01 e in the median, and by about 0.3 e at most, in perchlorates, where our DFT code's match a calculation with all the electrons."}, "notes": ["A Bader charge is not an oxidation state: in a salt it's usually smaller, and in an alloy it also counts how the atoms share the space.", "Our own script averages the atoms' charges, and gives any maximum of the density on a bond between two like atoms of a non-metal or metalloid to those atoms.", "Electrons between the atoms, as in an electride, count as an atom's unless the density has a maximum there.", "The values leave out spin–orbit coupling."], "structure": {"cell": {"a": 4.053, "c": 5.883}, "sites": [["Ni", "1a", 0, 0, 0], ["Pt", "1d", 0.5, 0.5, 0.5], ["Ga", "4i", 0, 0.5, 0.2313]], "relaxed_in": "r²SCAN", "starting_structure": "a calculated one from the Alexandria database"}, "values": {"mean_charges_e": {"Ni": -0.69, "Pt": -1.31, "Ga": 0.5}, "mean_basin_volumes_Å3": {"Ni": 14.7, "Pt": 23.5, "Ga": 14.6}}, "ground_state": {"method": "r²SCAN", "program": "our DFT code", "energy_above_hull_meV_per_atom": 28, "magnetic_order": "none"}, "run_times": {"this_property": ["Our DFT code, r²SCAN single point with Bader charges (6 atoms, 864 k-points): 16 s on 4 vCPUs (AMD EPYC)."]}}